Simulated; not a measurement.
{"formula": "Ni8Ir2Ga", "space_group": "C2/m", "property": "magnetic ground state among collinear orders", "method": {"name": "r²SCAN", "program": "dft", "known_error": "On metals of V to Ni other than oxides and halides in our tests, it told rightly whether a magnet has a net moment or is an antiferromagnet in 82 of 96, made strong magnets' net moments 14% too large on average, and gave moments to 13 of 22 that have no magnetic order. Its competing phases and elements may have used any of our builds. Put on one zero, their energies agreed within 0.13 meV per atom in nine of ten, but about one magnetic run in fifty ended in another state."}, "notes": ["The moments are spins alone, and a site's is that within a sphere whose radius is about 0.4 of its atom's shortest bond.", "A label such as Ni1 counts that element's sites, in the structure's order.", "The values with spin–orbit coupling rest on a further run, with no atom moved and the spins started along c. All the others leave it out.", "Moments that are too large can reverse the polarisation's sign, as they do in iron.", "In our tests r²SCAN made most magnetic metals' net moments too large, a few by over half. A weak moment can be several times too large, and even a large one may not be real."], "caution": "Some of these results are doubtful; see the notes after them.", "values": {"magnetic_order": "ferromagnetic", "kind_of_order_is_decided_in_this_method": true, "net_moment_μB_per_formula_unit": 5.47, "magnetisation_T": 0.5, "site_moments_μB": {"Ni1": 0.72, "Ni2": 0.61, "Ni3": 0.53, "Ni4": 0.58, "Ir": 0.5, "Ga": -0.03}, "spin_polarisation_at_fermi_level_percent": -56, "with_spin_orbit": {"sizes_of_spin_moments_μB": {"Ni": {"from": 0.5, "to": 0.69}, "Ir": 0.44}, "net_spin_moment_μB_per_formula_unit": 5.11}, "without_it_on_the_same_k_points": {"sizes_of_spin_moments_μB": {"Ni": {"from": 0.52, "to": 0.72}, "Ir": 0.49}, "net_spin_moment_μB_per_formula_unit": 5.39}, "list_of_orders": [{"order": "parallel spins", "energy_meV_per_magnetic_atom": 0}, {"order": "spins opposed in all of the Ni1–Ni1 pairs at 2.46 Å, all of the Ni4–Ni4 pairs at 2.51 Å, half of the Ni3–Ni4 pairs at 2.52 Å, none of the Ni2–Ni2 pairs at 2.53 Å and none of the Ir–Ir pairs at 2.60 Å", "energy_meV_per_magnetic_atom": 13.3}, {"order": "spins opposed in none of the Ni1–Ni1 pairs at 2.46 Å, none of the Ni4–Ni4 pairs at 2.51 Å, none of the Ni2–Ni2 pairs at 2.53 Å and all of the Ir–Ir pairs at 2.60 Å (0.5 μB on only 3/4 of the Ni and 0.2 μB on Ir)", "energy_meV_per_magnetic_atom": 15.2}]}, "structure": {"cell": {"a": 12.898, "b": 3.587, "c": 5.681, "beta": 105.6}, "sites": [["Ni", "4i", 0.0877, 0, 0.4525], ["Ni", "4i", 0.181, 0, 0.915], ["Ni", "4i", 0.3665, 0, 0.8205], ["Ni", "4i", 0.4544, 0, 0.275], ["Ir", "4i", 0.2755, 0, 0.3591], ["Ga", "2a", 0, 0, 0]], "relaxed_in": "r²SCAN", "starting_structure": "a calculated one from the Alexandria database"}, "ground_state": {"method": "r²SCAN", "program": "dft", "energy_above_hull_meV_per_atom": 26}, "notes_on_the_results": {"notes": ["By their coarse meshes of k-points, the list's energies can be several meV off.", "The polarisation is averaged over about 0.1 eV, and is negative since it favours the minority spin.", "This is the lowest state found from 45 collinear starts. The list's distances and energies, per Ni or Ir atom, are from rougher runs with fewer k-points, on the structure relaxed from parallel spins. With the two compared states relaxed and with the full k-points, the best other state lies 11.4 meV per Ni or Ir atom higher. The list leaves out further states, from +16.6 up."]}}